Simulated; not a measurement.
{"formula": "C2H8NBr", "space_group": "P2_1/m", "property": "refractive index and optical absorption", "method": {"name": "r²SCAN+rVV10 by independent particles, moved to HSE06's gap, without excitons, local fields, phonons or spin–orbit coupling", "program": "dft", "known_error": "In our tests on three crystals of molecules or rare-gas atoms the refractive index was 6 to 9% too high, partly because their relaxed cells are denser than the measured ones."}, "notes": ["The onsets rest on HSE06's gap, which is too narrow in such crystals, and leave out excitons, which lower a real edge and so take back much of that error, or reverse it. In our two tests, that gap lay 0.3 and 0.4 eV above the measured edge of absorption.", "The remaining notes are on the crystal's structure and ground state.", "In a crystal of molecules, the gap in r²SCAN+rVV10 was typically 35 to 45% narrower than by G₀W₀ in our tests."], "caution": "Some of these results are doubtful; see the notes after them.", "values": {"refractive_index_at_long_wavelengths": 1.65, "electronic_permittivity": 2.73, "refractive_index_at_589_nm": 1.67, "refractive_index_at_589_nm_by_polarisation": {"at 44° from c": 1.64, "at 46° from a": 1.67, "along b": 1.7}, "birefringence_at_long_wavelengths": 0.053, "birefringence_at_589_nm": 0.057, "abbe_number": 47, "onset_of_direct_absorption_at_1_per_μm_eV": 6.3, "onset_above_band_gap_eV": 0.03, "onset_of_direct_absorption_at_10_per_μm_eV": 6.73, "direct_absorption_at_589_nm_per_μm": 0, "efficiency_of_an_ideal_solar_cell_0.5_μm_thick_by_direct_absorption_percent": 0.0}, "structure": {"cell": {"a": 4.459, "b": 6.12, "c": 8.189, "beta": 91.77}, "sites": [["C", "2e", 0.0667, 0.25, 0.2064], ["C", "2e", 0.855, 0.25, 0.0586], ["H", "2e", 0.0369, 0.25, 0.462], ["H", "2e", 0.9814, 0.25, 0.9466], ["H", "4f", 0.2086, 0.1046, 0.2109], ["H", "4f", 0.2394, 0.6121, 0.6347], ["H", "4f", 0.288, 0.6051, 0.9423], ["N", "2e", 0.894, 0.25, 0.3594], ["Br", "2e", 0.4077, 0.25, 0.6656]], "relaxed_in": "r²SCAN+rVV10", "starting_structure": "a calculated one from the Materials Project"}, "ground_state": {"method": "r²SCAN+rVV10", "program": "dft", "energy_above_hull_meV_per_atom": 47, "magnetic_order": "none"}, "notes_on_the_results": {"notes": ["Every transition is moved up by 0.79 eV, which makes the least direct gap 6.28 eV, as in HSE06. That is also its band gap, to within 0.02 eV.", "The transition across r²SCAN+rVV10's least direct gap, at Γ, is allowed: its Kane energy 2|p|²/m is 1.71 eV, as a mean over polarisations.", "Some polarisation reaches 1 per μm at 6.28 eV, and at 6.59 eV all of them do, a spread of 0.32 eV. The first polarisation lies at 30° from a and the last along b, 90° apart.", "Up to 13 eV, the mean ε₂, smoothed by 0.1 eV, has peaks of 3.9 at 8.7 eV and 3.0 at 10.9 eV.", "Spin–orbit coupling, which is left out, narrows the band gap by 0.08 eV, and may move the onsets by as much.", "The remaining notes are on the crystal's structure and ground state.", "Learned potentials relaxed some other structures of this formula and put them higher, and DFT didn't calculate them, so one may still be lower."]}, "run_times": {"this_property": ["HSE06 single point with band energies (24 atoms, 30 k-points, bands at 7 k-points): 10 s on 16 vCPUs (AMD EPYC).", "r²SCAN+rVV10 single point with independent-particle optics (24 atoms, 80 k-points, 40-point k-mesh for the optics, 85 bands, k·p interpolation between the k-points): 13 s on 16 vCPUs (AMD EPYC).", "r²SCAN+rVV10 single point with independent-particle optics (24 atoms, 80 k-points, 1 k-point for the optics, 39 empty bands): 9 s on 16 vCPUs (AMD EPYC).", "Together these used 8.5 vCPU-minutes."]}}